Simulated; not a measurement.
{"formula": "Mn8Co", "space_group": "I4/mmm", "property": "altermagnetism and spin splitting", "method": {"name": "r²SCAN", "program": "dft", "known_error": "Its classing of a given order agreed with a second analysis for all 137 antiferromagnets in our tests, so it is as sure as the calculated order and structure."}, "notes": ["These values belong to the calculated collinear order, which may well not be the real one, and another order would have others.", "The remaining notes are on the crystal's structure and ground state.", "r²SCAN puts the magnetic metals Cr, Fe and Co too low in energy beside many of their compounds, so one that has been made can seem unstable, most of all where that element is among its competing phases.", "r²SCAN can give a metal moments that are too large, or that the real one lacks, and can choose the wrong order.", "r²SCAN's large moments on Mn made several metals' volumes over 5% too large in our tests."], "caution": "The crystal's structure or ground state is in some doubt; see the notes after the results.", "values": {"is_altermagnet": false, "largest_spin_moment_within_a_sphere_μB": 3.77}, "structure": {"cell": {"a": 9.041, "c": 3.096}, "sites": [["Mn", "8h", 0.3395, 0.3395, 0], ["Mn", "8i", 0.3294, 0, 0], ["Co", "2a", 0, 0, 0]], "relaxed_in": "r²SCAN", "starting_structure": "a calculated one from the Alexandria database"}, "ground_state": {"method": "r²SCAN", "program": "dft", "energy_above_hull_meV_per_atom": 34, "magnetic_order": "antiferromagnetic"}, "notes_on_the_results": {"notes": ["In the calculated order, spins are parallel out to 2.57 Å, and opposed in all of the Mn1–Mn2 pairs at 2.61 Å and in all of the Mn2–Mn2 pairs at 2.67 Å. An element's sites are numbered as they come in the structure. The real crystal's pattern can be another.", "It isn't an altermagnet, since a translation takes one spin's atoms to the other's, which makes the two spins' bands the same at every k-point. None of the orders that were searched is one.", "The remaining notes are on the crystal's structure and ground state.", "The crystal's relaxation moved far from the starting structure."]}}